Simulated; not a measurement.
{"formula": "CaMg2(SO4)3", "space_group": "P6_3/m", "property": "refractive index and optical absorption", "method": {"name": "r²SCAN by independent particles, moved to HSE06's gap, without excitons, local fields, phonons or spin–orbit coupling", "program": "dft", "known_error": "In our tests on 54 crystals with direct gaps over 1.2 eV, it missed the refractive index measured below the gap by 3% on average, while Abbe numbers were about a quarter too high, and absorption near the edge was often only half the measured."}, "notes": ["The onsets share the error of HSE06's gap. In our tests on 19 crystals other than halides to which it gave over 6 eV, HSE06 missed the measured gap, mostly an edge of absorption, by 0.65 eV on average, and was usually too narrow.", "The remaining notes are on the crystal's structure and ground state.", "The gap in r²SCAN is typically 20 to 30% too narrow, by our tests."], "values": {"refractive_index_at_long_wavelengths": 1.58, "electronic_permittivity": 2.49, "refractive_index_at_589_nm": 1.59, "refractive_index_at_589_nm_by_polarisation": {"across c": 1.58, "along c": 1.6}, "birefringence_at_long_wavelengths": 0.021, "birefringence_at_589_nm": 0.022, "abbe_number": 87, "onset_of_direct_absorption_at_1_per_μm_eV": 8.32, "onset_above_band_gap_eV": 0.48, "onset_of_direct_absorption_at_10_per_μm_eV": 9.07, "direct_absorption_at_589_nm_per_μm": 0, "efficiency_of_an_ideal_solar_cell_0.5_μm_thick_by_direct_absorption_percent": 0.0}, "structure": {"cell": {"a": 8.323, "c": 7.381}, "sites": [["Ca", "2b", 0, 0, 0], ["Mg", "4f", "1/3", "2/3", 0.0484], ["S", "6h", 0.3624, 0.033, 0.25], ["O", "6h", 0.0441, 0.203, 0.25], ["O", "6h", 0.1254, 0.5235, 0.25], ["O", "12i", 0.1442, 0.7052, 0.5854]], "relaxed_in": "r²SCAN", "starting_structure": "a calculated one from the Materials Project"}, "ground_state": {"method": "r²SCAN", "program": "dft", "energy_above_hull_meV_per_atom": 6, "magnetic_order": "none"}, "notes_on_the_results": {"notes": ["Every transition is moved up by 1.22 eV, which makes the least direct gap 7.94 eV, as in HSE06. The band gap in HSE06 is 7.84 eV, and without phonons nothing is absorbed between the two.", "The transition across r²SCAN's least direct gap, at Γ, is forbidden or nearly so: its Kane energy 2|p|²/m is under 0.01 eV. The first transition at that point whose mean Kane energy is 1 eV or more lies 1.49 eV higher.", "Direct absorption that is under 1 per μm, but can still matter in a thick piece, begins at the least direct gap of 7.94 eV.", "Some polarisation reaches 1 per μm at 8.30 eV, and at 8.56 eV all of them do, a spread of 0.25 eV. By axis, it is first reached at 8.30 eV across c and 8.56 eV along c.", "Up to 15 eV, the mean ε₂, smoothed, has peaks of 0.73 at 9.3 eV, 4.0 at 11.4 eV and 2.9 at 14.1 eV."]}, "run_times": {"this_property": ["HSE06 single point with band energies (36 atoms, 3×3×3 k-mesh, bands at 1 k-point): 39 s on 16 vCPUs (AMD EPYC).", "r²SCAN single point with independent-particle optics (36 atoms, 4×4×4 k-mesh, 122 empty bands): 12 min on 4 vCPUs (AMD EPYC).", "r²SCAN single point with independent-particle optics (36 atoms, 4×4×4 k-mesh, 1 k-point for the optics, 85 empty bands): 19 s on 16 vCPUs (AMD EPYC).", "Together these used 63 vCPU-minutes."]}}